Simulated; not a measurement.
{"formula": "Zn4MnSe4S", "space_group": "Imm2", "property": "orbital make-up of the electronic states", "method": {"name": "r²SCAN, with Löwdin's projections of the states", "program": "our DFT code", "known_error": "In our tests on 61 crystals, our DFT code and VASP agreed within 0.05 eV on a centre and 1 point on a share nine times in ten, but another choice of orbitals often changes a share by 10 to 60% of itself, and typically moves a centre by 0.1 eV, or by 0.3 for an early metal's d and 0.7 for a metal's p."}, "notes": ["Our DFT code projects the states on free atoms' orbitals, made orthogonal by Löwdin's method, and our own script averages over energy, so counts and shares are approximate.", "A shell's centre is the mean energy of the middle 80% of its filled states, over all its element's atoms, and its marks are the means around their 10% and 90% points. Its count includes its share of the bonds, so a formally empty shell has one too.", "In our tests against measurement (in arXiv:1505.05245 and arXiv:2007.11150), r²SCAN put the d states of Zn and Cd 1.6 to 3.2 eV too high.", "Energies are from the valence-band top, and states are counted down to −12 eV, or −17 for Zn 3d, Se 4p and S 3p. A shell may have gaps between its marks, so its centre is a mean and needn't be a level. Weight in a distant band can pull a mark far out, and the centre too.", "The shares of the highest filled and the lowest empty state are means over any states that are degenerate with them. Those within 0.3 eV can differ, since a flatter band nearby can outweigh that state.", "These states are calculated without spin–orbit coupling, which would split Se 4p.", "The remaining notes are on the crystal's structure and ground state.", "r²SCAN can choose the wrong magnetic order, or give one to a crystal that really has none."], "caution": "Some of these results are doubtful; see the notes after them.", "values": {"filled_shells": {"Zn 3d": {"electrons_per_atom": 10.0, "centre_eV": -6.43, "lower_mark_eV": -6.6, "upper_mark_eV": -5.9}, "Mn 3d": {"electrons_per_atom": 5.3, "centre_eV": -2.49, "lower_mark_eV": -3.8, "upper_mark_eV": -0.7}, "Se 4p": {"electrons_per_atom": 5.2, "centre_eV": -2.49, "lower_mark_eV": -5.3, "upper_mark_eV": -0.8}, "S 3p": {"electrons_per_atom": 5.2, "centre_eV": -2.99, "lower_mark_eV": -5.2, "upper_mark_eV": -0.9}}, "shares_within_0.3_eV_of_the_valence_band_top_percent": {"Se 4p": 69, "Mn 3d": 15, "S 3p": 9, "Zn 3d": 4, "the rest": 3}, "shares_within_0.3_eV_of_the_conduction_band_bottom_percent": {"Mn 3d": 7, "Se 4p": 5, "S 3p": 1, "the rest": 87}, "shares_of_the_highest_filled_state_percent": {"Se 4p": 66, "Mn 3d": 15, "S 3p": 11, "Zn 3d": 5, "the rest": 3}, "shares_of_the_lowest_empty_state_percent": {"Mn 3d": 1, "Se 4p": 1, "S 3p": 1, "the rest": 97}}, "structure": {"cell": {"a": 3.992, "b": 19.918, "c": 5.66}, "sites": [["Zn", "4d", 0, 0.2011, 0], ["Zn", "4d", 0, 0.4024, 0.0028], ["Mn", "2a", 0, 0, 0.0317], ["Se", "4d", 0, 0.1, 0.7536], ["Se", "4d", 0, 0.3017, 0.7516], ["S", "2b", 0, 0.5, 0.7696]], "relaxed_in": "r²SCAN", "starting_structure": "a calculated one, made by putting other elements into a structure from the Materials Project or the Crystallography Open Database and relaxing it with the learned potential PET-OMat"}, "ground_state": {"method": "r²SCAN", "program": "our DFT code", "energy_above_hull_meV_per_atom": 13, "magnetic_order": "antiferromagnetic"}, "notes_on_the_results": {"notes": ["The rest of the states lies in shells that aren't named, such as most elements' outer s, or in no orbital, as between the atoms. At the conduction-band bottom it is so large that the named shells are a poor description. Most metals' empty p shells aren't projected on, so their neighbours' counts and shares take in part of that weight.", "The remaining notes are on the crystal's structure and ground state.", "Without a U, the gap in r²SCAN of a compound with moments on an open d shell can be several times too narrow."]}, "run_times": {"this_property": ["Our DFT code, r²SCAN single point with density of states (20 atoms, 100 k-points, 700-point k-mesh for the density of states, spin-polarised): 3.9 min on 16 vCPUs (AMD EPYC)."]}}